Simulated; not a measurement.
{"formula": "ZnCoPuO6", "space_group": "P-31c", "property": "magnetic ground state among collinear orders", "method": {"name": "r²SCAN+U (U = 2.3 eV on Co)", "program": "dft", "known_error": "On oxides and halides with a U in our tests, it told rightly whether a magnet has a net moment or is an antiferromagnet in 158 of 184, missed measured ordered moments by 0.3 μB on average, and gave an order to 10 of 11 that really have none."}, "notes": ["The moments are spins alone, and a site's is that within a sphere whose radius is about 0.4 of its atom's shortest bond.", "The values with spin–orbit coupling rest on a further run, with no atom moved and the spins started along c. All the others leave it out. A small change in an actinide's spin doesn't show that the coupling matters little.", "A partly filled 5f shell has several states in r²SCAN, and a calculation can end in one that is up to 0.1 eV per atom above the lowest, with another gap and another ranking of the magnetic orders.", "The moments on plutonium are the spins alone, without the orbital moment, which opposes the spin and is usually as large or larger. The real moments on plutonium, and their order, may be quite different, or they may vanish.", "r²SCAN puts the filled 5f levels of plutonium too high and the empty ones too low, so the real gap may be much wider than r²SCAN's, as it was by 1.5 to 2 eV in our tests of three dioxides.", "With spin–orbit coupling a gap in r²SCAN+U is usually too narrow, so it needn't be nearer the real one than the gap without."], "caution": "Some of these results are doubtful; see the notes after them.", "structure": {"cell": {"a": 5.012, "c": 9.059}, "sites": [["Zn", "2b", 0, 0, 0], ["Co", "2c", "1/3", "2/3", 0.25], ["Pu", "2d", "2/3", "1/3", 0.25], ["O", "12i", 0.015, 0.3528, 0.1327]], "relaxed_in": "r²SCAN+U (U = 2.3 eV on Co)", "starting_structure": "a calculated one from the Alexandria database"}, "values": {"magnetic_order": "ferromagnetic", "kind_of_order_is_decided_in_this_method": false, "net_moment_μB_per_formula_unit": 1.0, "magnetisation_T": 0.12, "site_moments_μB": {"Pu": 1.2, "O": -0.07}, "with_spin_orbit": {"sizes_of_spin_moments_μB": {"Pu": 1.09}, "net_spin_moment_μB_per_formula_unit": 0.95}, "without_it_on_the_same_k_points": {"sizes_of_spin_moments_μB": {"Pu": 1.2}, "net_spin_moment_μB_per_formula_unit": 1.0}, "list_of_orders": [{"order": "spins opposed in none of the Pu–Pu pairs at 5.01 Å and all at 5.37 Å", "energy_meV_per_magnetic_atom": 0.0}, {"order": "spins opposed in none of the Pu–Pu pairs at 5.01 Å and half at 5.37 Å", "energy_meV_per_magnetic_atom": 0.0}, {"order": "parallel spins", "energy_meV_per_magnetic_atom": 0}, {"order": "spins opposed in 2/3 of the Pu–Pu pairs at 5.01 Å and half at 5.37 Å", "energy_meV_per_magnetic_atom": 0.6}]}, "ground_state": {"method": "r²SCAN+U", "program": "dft", "energy_above_hull_meV_per_atom": 123}, "notes_on_the_results": {"notes": ["By their coarse meshes of k-points, the list's energies can be several meV off.", "The lowest orders that were compared lie within 1 meV per magnetic atom of each other, so in this method the crystal would order only below about 10 K, if at all, unless other pairs of spins couple more strongly.", "The magnetic order is undecided, since the lowest states are too close to rank with confidence. One of them has opposed spins and no net moment, and the values are for another.", "This is the lowest state found from 12 collinear starts. The list's distances and energies, per Pu, are from rougher runs with fewer k-points, on the structure relaxed from parallel spins. With the full k-points, and relaxed only where that promised a gain, the best other state lies within 0.1 meV per Pu of it. The gap depends on the order: in r²SCAN+U and on the same k-points, another state, with opposed spins and no net moment, has a gap that is 0.07 eV wider. The list leaves out further states, from +0.6 up.", "A run that starts from free atoms' orbitals, with high parallel spins, ends instead in a metal with moments of 1.7 μB. That lies 97 meV per atom above the lowest state that a search of the orbitals finds, with both on a starting guess that a learned potential had relaxed and DFT hadn't."]}}